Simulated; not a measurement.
{"formula": "Mg4Au", "space_group": "I4/m", "property": "Bader charges", "method": {"name": "r²SCAN, with Bader's analysis of the density", "program": "our DFT code", "known_error": "In our tests on over 100 crystals, our DFT code's and VASP's mean charges of an element differed by 0.01 e in the median, and by about 0.3 e at most, in perchlorates, where our DFT code's match a calculation with all the electrons."}, "notes": ["A Bader charge is not an oxidation state: in a salt it's usually smaller, and in an alloy it also counts how the atoms share the space.", "Our own script averages the atoms' charges, and gives any maximum of the density on a bond between two like atoms of a non-metal or metalloid to those atoms.", "Electrons between the atoms, as in an electride, count as an atom's unless the density has a maximum there.", "The values leave out spin–orbit coupling."], "structure": {"cell": {"a": 7.7, "c": 3.422}, "sites": [["Mg", "8h", 0.2232, 0.419, 0], ["Au", "2a", 0, 0, 0]], "relaxed_in": "r²SCAN", "starting_structure": "a calculated one from the Alexandria database"}, "values": {"mean_charges_e": {"Mg": 0.88, "Au": -3.53}, "mean_basin_volumes_Å3": {"Mg": 13.4, "Au": 47.7}}, "ground_state": {"method": "r²SCAN", "program": "our DFT code", "energy_above_hull_meV_per_atom": 87, "magnetic_order": "none"}, "run_times": {"this_property": ["Our DFT code, r²SCAN single point with Bader charges (5 atoms, 1,029 k-points): 29 s on 4 vCPUs (Intel Xeon)."]}}